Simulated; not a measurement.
{"formula": "Ba3CoSb2O9", "space_group": "P6_3/mmc", "property": "magnetic ground state among collinear orders", "method": {"name": "r²SCAN+U (U = 2.3 eV on Co)", "program": "dft", "known_error": "On oxides and halides with a U in our tests, it told rightly whether a magnet has a net moment or is an antiferromagnet in 158 of 184, missed measured ordered moments by 0.3 μB on average, and gave an order to 10 of 11 that really have none. Its competing phases and elements may have used one too. Put on one zero, their energies agreed within 0.13 meV per atom in nine of ten, but about one magnetic run in fifty ended in another state."}, "notes": ["The moments are spins alone, and a site's is that within a sphere whose radius is about 0.4 of its atom's shortest bond.", "The values with spin–orbit coupling rest on a further run, with no atom moved and the spins started along c. All the others leave it out.", "In our tests on oxides, the gap in r²SCAN with a U missed measured ones by 0.5 eV on average, and was about as often too wide as too narrow.", "The nearest spins form triangles, whose three spins can't all be opposed. So a non-collinear order, which this search leaves out, may be lower."], "caution": "Some of these results are doubtful; see the notes after them.", "structure": {"cell": {"a": 5.868, "c": 14.514}, "sites": [["Ba", "2b", 0, 0, 0.25], ["Ba", "4f", "1/3", "2/3", 0.0877], ["Co", "2a", 0, 0, 0], ["Sb", "4f", "1/3", "2/3", 0.6518], ["O", "6h", 0.5186, 0.0372, 0.25], ["O", "12k", 0.1696, 0.3392, 0.5844]], "relaxed_in": "r²SCAN+U (U = 2.3 eV on Co)", "starting_structure": "a measured one from the Crystallography Open Database"}, "values": {"magnetic_order": "antiferromagnetic", "kind_of_order_is_decided_in_this_method": true, "net_moment_μB_per_formula_unit": 0.0, "site_moments_μB": {"Co": [2.63, -2.63]}, "with_spin_orbit": {"sizes_of_spin_moments_μB": {"Co": 2.63}}, "without_it_on_the_same_k_points": {"sizes_of_spin_moments_μB": {"Co": 2.63}}, "list_of_orders": [{"order": "the ground state's order (spins opposed in 2/3 of the Co–Co pairs at 5.87 Å and all at 7.26 Å)", "energy_meV_per_magnetic_atom": -7.8}, {"order": "spins opposed in 2/3 of the Co–Co pairs at 5.87 Å and half at 7.26 Å", "energy_meV_per_magnetic_atom": -7.6}, {"order": "spins opposed in 2/3 of the Co–Co pairs at 5.87 Å and none at 7.26 Å", "energy_meV_per_magnetic_atom": -7.5}, {"order": "spins opposed in none of the Co–Co pairs at 5.87 Å and all at 7.26 Å", "energy_meV_per_magnetic_atom": -0.4}, {"order": "parallel spins", "energy_meV_per_magnetic_atom": 0}]}, "measured": ["The measured magnetic order is antiferromagnetic, in a noncollinear 120° pattern, at low temperature (quoted by Macdougal et al., arXiv:2006.15554, 2020).", "A real order can be non-collinear, or repeat over a longer distance than any of the few arrangements that are calculated.", "Measured: saturation moment per atom 0.1287 μB (single crystal, in a saturating field, in the basal plane, 1.3 K, pulsed-field magnetization above the 31.9 T saturation field)."], "ground_state": {"method": "r²SCAN+U", "program": "dft", "energy_above_hull_meV_per_atom": 0}, "notes_on_the_results": {"notes": ["By their coarse meshes of k-points, the list's energies can be several meV off.", "Spins are opposed in 2/3 of the Co–Co pairs at 5.87 Å and in all at 7.26 Å. The spins form alternating (102) layers, 4.2 Å apart.", "This is the lowest state found from seven collinear starts. The list's distances and energies, per Co, are from rougher runs with fewer k-points, on the structure relaxed from parallel spins. With the full k-points, and relaxed only where that promised a gain, this state lies 7.7 meV per Co below parallel spins. Relaxing this order promised next to no gain, so its structure is the one to which the parallel start relaxed. The list leaves out further states, from −0.2 up.", "The electrons with a U may settle in several states, and this is the lowest that a search found in this cell."]}}